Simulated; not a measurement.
{"formula": "Li4Ni3Fe(PO4)4", "space_group": "Pm", "property": "refractive index and optical absorption", "method": {"name": "r²SCAN+U by independent particles, moved to HSE06's gap, without excitons, local fields, phonons or spin–orbit coupling", "program": "dft", "known_error": "We have no test on magnets, and in our tests on 54 other crystals with direct gaps over 1.2 eV, it missed the refractive index measured below the gap by 3% on average."}, "notes": ["In a magnet one shift for all transitions is crude, and those within an ion's own shell, which colour many such crystals, are missing.", "The onsets share the error of HSE06's gap. In our tests on 44 magnetic insulators of 3d metals, HSE06 missed the measured gap, mostly an edge of absorption, by 0.7 eV on average, and was usually too wide.", "Coordinates of k are in the reciprocal axes of the conventional cell.", "The remaining notes are on the crystal's structure and ground state.", "In our tests on oxides, the gap in r²SCAN with a U missed measured ones by 0.5 eV on average, and was about as often too wide as too narrow.", "r²SCAN+U can choose the wrong magnetic order, or give one to a crystal that really has none."], "caution": "Some of these results are doubtful; see the notes after them.", "values": {"refractive_index_at_long_wavelengths": 1.73, "electronic_permittivity": 2.98, "refractive_index_at_589_nm": 1.75, "refractive_index_at_589_nm_by_polarisation": {"along b": 1.73, "at 16° from c": 1.75, "at 16° from a": 1.75}, "birefringence_at_long_wavelengths": 0.02, "birefringence_at_589_nm": 0.02, "abbe_number": 52, "onset_of_direct_absorption_at_1_per_μm_eV": 4.57, "onset_above_band_gap_eV": 1.32, "onset_of_direct_absorption_at_10_per_μm_eV": 5.32, "direct_absorption_at_589_nm_per_μm": 0, "efficiency_of_an_ideal_solar_cell_0.5_μm_thick_by_direct_absorption_percent": 0.2}, "structure": {"cell": {"a": 4.679, "b": 5.895, "c": 10.104, "beta": 90.13}, "sites": [["Li", "2c", 0, 0.2498, 0], ["Li", "2c", 0.5005, 0.2514, 0.4947], ["Ni", "1a", 0.0166, 0, 0.7193], ["Ni", "1a", 0.4825, 0, 0.2233], ["Ni", "1b", 0.9814, 0.5, 0.2733], ["Fe", "1b", 0.5271, 0.5, 0.7745], ["P", "1a", 0.5815, 0, 0.9039], ["P", "1a", 0.9172, 0, 0.4031], ["P", "1b", 0.0836, 0.5, 0.5864], ["P", "1b", 0.4149, 0.5, 0.0942], ["O", "1a", 0.2424, 0, 0.3983], ["O", "1a", 0.2563, 0, 0.8974], ["O", "1a", 0.7002, 0, 0.0462], ["O", "1a", 0.7963, 0, 0.545], ["O", "1b", 0.208, 0.5, 0.4449], ["O", "1b", 0.2926, 0.5, 0.9527], ["O", "1b", 0.7407, 0.5, 0.0977], ["O", "1b", 0.7586, 0.5, 0.5881], ["O", "2c", 0.2195, 0.2915, 0.6578], ["O", "2c", 0.2759, 0.2921, 0.1649], ["O", "2c", 0.7228, 0.2051, 0.8318], ["O", "2c", 0.7766, 0.2068, 0.3315]], "relaxed_in": "r²SCAN+U (U = 2.4 eV on Ni and 2.5 eV on Fe)", "starting_structure": "a calculated one from the Materials Project"}, "ground_state": {"method": "r²SCAN+U", "program": "dft", "energy_above_hull_meV_per_atom": 2, "magnetic_order": "ferrimagnetic"}, "notes_on_the_results": {"notes": ["Every transition is moved up by 0.76 eV, which makes the least direct gap 3.34 eV, as in HSE06. The band gap in HSE06 is 3.25 eV, and without a phonon or the flip of a spin nothing is absorbed between the two.", "The transition across r²SCAN+U's least direct gap, at the zone-boundary point k = (0.5, 0.5, 0), is forbidden or nearly so: its Kane energy 2|p|²/m is under 0.01 eV. No transition at that point up to 3.0 eV higher has a mean Kane energy of 1 eV.", "Direct absorption that is under 1 per μm, but can still matter in a thick piece, begins at the least direct gap of 3.34 eV.", "Some polarisation reaches 1 per μm at 3.68 eV, but from 3.73 to 4.53 eV none does, and only at 4.65 eV do they all. The first polarisation lies at 19° from c and the last at 43° from a, 28° apart. In between, the strongest absorption falls back to 0.00 per μm, at 3.96 eV.", "Up to 10 eV, the mean ε₂, smoothed by 0.1 eV, has a peak of 1.0 at 7.2 eV.", "A weaker band lies below the main absorption, and the onset at 1 per μm may be either's."]}, "run_times": {"this_property": ["HSE06 single point with band energies (28 atoms, 30 k-points, bands at 6 k-points, spin-polarised): 60 s on 16 vCPUs (AMD EPYC).", "r²SCAN+U single point with independent-particle optics (28 atoms, 128 k-points, 188 bands, k·p interpolation between the k-points, spin-polarised): 1.8 min on 16 vCPUs (Intel Xeon).", "r²SCAN+U single point with independent-particle optics (28 atoms, 128 k-points, 1 k-point for the optics, 60 empty bands, spin-polarised): 2.9 min on 16 vCPUs (Intel Xeon).", "Together these used 91 vCPU-minutes."]}}